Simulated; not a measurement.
{"formula": "C10H14Cl2MnN2O2", "space_group": "P-1", "property": "magnetic ordering temperature, exchange couplings and magnons", "method": {"name": "r²SCAN+rVV10 fit to collinear orders' energies, with a classical Monte Carlo", "program": "The DFT code and UppASD 6.0.2", "known_error": "On insulators in our tests, it came within a quarter of the measured ordering temperature for 8 of 17, and was mostly too high."}, "notes": ["The couplings are from the energies of collinear orders, with the relaxed crystal held. 14 runs were made, in cells of up to 62 atoms. The k-meshes have 18 to 27 points.", "They are fitted to E = −Σ J e·e over pairs of unit vectors, so a positive J favours parallel spins. There are 7 couplings, out to 9.3 Å, which take in those of longer bonds. They have as many terms as there are energies, so nothing tests the fit.", "The magnons are from linear spin-wave theory without anisotropy.", "The Curie–Weiss temperature is much rougher than an ordering temperature, and can have the wrong sign where couplings compete.", "A coupling's neighbours are the number of such pairs that an atom of its first site has, on average.", "With the same couplings, quantum spins S would have mean-field and Curie–Weiss temperatures (S + 1)/S times as large as these classical ones.", "For Cr, Mn, Fe and Ni, r²SCAN's couplings are about 1.2 to 2.2 times too strong (judging by Alaei et al., arXiv:2504.15764). Classical spins order too low, which partly hides that in the temperature.", "The remaining notes are on the crystal's structure and ground state.", "Without a U, the gap in r²SCAN+rVV10 of a compound with moments on an open d shell can be several times too narrow.", "r²SCAN+rVV10 can choose the wrong magnetic order, or give one to a crystal that really has none."], "caution": "Some of these results are doubtful; see the notes after them.", "structure": {"cell": {"a": 6.147, "b": 6.544, "c": 8.542, "alpha": 108.33, "beta": 103.84, "gamma": 97.42}, "sites": [["N", "2i", 0.0299, 0.1507, 0.2786], ["H", "2i", 0.092, 0.3886, 0.7664], ["H", "2i", 0.2611, 0.4135, 0.05], ["H", "2i", 0.2922, 0.7876, 0.4493], ["H", "2i", 0.3201, 0.931, 0.7619], ["H", "2i", 0.3816, 0.2418, 0.3434], ["H", "2i", 0.4279, 0.2552, 0.0112], ["H", "2i", 0.4386, 0.4014, 0.6611], ["Mn", "1a", 0, 0, 0], ["C", "2i", 0.0754, 0.3213, 0.6298], ["C", "2i", 0.139, 0.7741, 0.4904], ["C", "2i", 0.1546, 0.8558, 0.6644], ["C", "2i", 0.2375, 0.2411, 0.3955], ["C", "2i", 0.2677, 0.3292, 0.5712], ["O", "2i", 0.2893, 0.2692, 0.0479], ["Cl", "2i", 0.2758, 0.7614, 0.0745]], "relaxed_in": "r²SCAN+rVV10", "starting_structure": "a measured one from the Crystallography Open Database"}, "values": {"neel_temperature_K": 3.6, "mean_field_temperature_K": 7.0, "curie_weiss_temperature_K": -7.6, "model_keeps_the_order": true, "magnon_bandwidth_meV": 0.75, "fastest_magnon_speed_km_per_s": 0.57, "slowest_magnon_speed_km_per_s": 0.08, "mean_spins_with_what_they_induce_μB": {"Mn": 5.0}, "chief_couplings": [{"pair": "Mn–Mn", "distance_Å": 6.15, "neighbours": 2, "spins": "opposed", "J_meV": -0.39}, {"pair": "Mn–Mn", "distance_Å": 6.54, "neighbours": 2, "spins": "opposed", "J_meV": -0.52}, {"pair": "Mn–Mn", "distance_Å": 8.38, "neighbours": 2, "spins": "parallel", "J_meV": -0.02}, {"pair": "Mn–Mn", "distance_Å": 8.54, "neighbours": 2, "spins": "parallel", "J_meV": -0.01}, {"pair": "Mn–Mn", "distance_Å": 8.98, "neighbours": 2, "spins": "opposed", "J_meV": -0.02}, {"pair": "Mn–Mn", "distance_Å": 9.11, "neighbours": 2, "spins": "parallel", "J_meV": -0.01}, {"pair": "Mn–Mn", "distance_Å": 9.25, "neighbours": 2, "spins": "opposed", "J_meV": -0.01}]}, "ground_state": {"method": "r²SCAN+rVV10", "program": "dft", "energy_above_hull_meV_per_atom": 165, "magnetic_order": "antiferromagnetic"}, "notes_on_the_results": {"notes": ["All of one atom's couplings add up to: Mn +1.81 meV. In such a sum each counts as positive where it favours this order. In the model, parallel spins lie 1.9 meV per spin above this order, with the structure held.", "In the model this order is stable against every small turn, so no spiral, canting or other order lies lower.", "In one direction its order has next to no stiffness, since its layers or chains are hardly coupled or since couplings cancel, and a lone layer or chain of such spins never quite orders. So the Monte Carlo's figure is only an estimate: the temperature at which the order spreads across the finite sample that was simulated, or across one of its layers. Whether and where the real crystal orders would depend on its anisotropy and on quantum fluctuations, which are left out."]}, "run_times": {"this_property": ["r²SCAN+rVV10 single point, 14 runs (62 atoms, spin-polarised): from 9 s (3×3×3 k-mesh) to 41 s (24 k-points) on 16 vCPUs, summing to 3.8 min.", "UppASD, classical Heisenberg Monte Carlo temperature scan with the model's ground state and spin waves (2 spins and 14 couplings per cell, supercells of some thousands of spins): 28 s on 16 vCPUs (AMD EPYC).", "Together these used 69 vCPU-minutes."]}}